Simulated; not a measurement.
{"formula": "Ca2MnFeO5", "space_group": "Pnma", "property": "electric field gradients and quadrupole couplings", "method": {"name": "r²SCAN+U (U = 1.7 eV on Mn and 2.5 eV on Fe)", "program": "dft", "known_error": "In our tests on 74 crystals, none a known magnet or with a U, 83 quadrupole couplings lay typically 10% from the measured ones, but small ones can be far off, and in four salts with nearly degenerate d orbitals Fe's Mössbauer splittings were mostly 1.6 to 3 times too large."}, "notes": ["The gradients are for atoms at rest. Vzz is the tensor's principal value of largest size. A coupling is the size of eQVzz/h, for the isotope's tabulated quadrupole moment Q (Stone, IAEA, INDC(NDS)-0833, 2021). A site's number counts its element's sites in the structure's order.", "The gradients are those of the magnetic state, whose order, uneven filling of the orbitals or slight distortion can give a site a gradient or an asymmetry that the structure's symmetry forbids. Where it makes a site's atoms differ, the largest is given. An NQR line leaves out the hyperfine field of that order, which would split it.", "The remaining notes are on the crystal's structure and ground state.", "In our tests on oxides, the gap in r²SCAN with a U missed measured ones by 0.5 eV on average, and was about as often too wide as too narrow.", "r²SCAN+U can choose the wrong magnetic order, or give one to a crystal that really has none."], "caution": "The crystal's structure or ground state is in some doubt; see the notes after the results.", "values": {"sites": {"Ca": {"Vzz_1e21_V_per_m2": 2.53, "asymmetry": 0.68, "isotope": "43Ca", "quadrupole_coupling_size_MHz": 2.49, "highest_NQR_line_MHz": 0.508}, "Mn": {"Vzz_1e21_V_per_m2": -2.8, "asymmetry": 0.53, "Vzz_axis": "at 89° to its shortest bond (to O)", "isotope": "55Mn", "quadrupole_coupling_size_MHz": 22.3, "highest_NQR_line_MHz": 6.38}, "Fe": {"Vzz_1e21_V_per_m2": -8.46, "asymmetry": 0.26}, "O1": {"Vzz_1e21_V_per_m2": 4.07, "asymmetry": 0.76, "isotope": "17O", "quadrupole_coupling_size_MHz": 2.52, "highest_NQR_line_MHz": 0.694}, "O2": {"Vzz_1e21_V_per_m2": 3.95, "asymmetry": 0.33, "isotope": "17O", "quadrupole_coupling_size_MHz": 2.44, "highest_NQR_line_MHz": 0.717}, "O3": {"Vzz_1e21_V_per_m2": 7.81, "asymmetry": 0.27, "isotope": "17O", "quadrupole_coupling_size_MHz": 4.83, "highest_NQR_line_MHz": 1.43}}}, "structure": {"cell": {"a": 5.283, "b": 15.433, "c": 5.426}, "sites": [["Ca", "8d", 0.0228, 0.1109, 0.4804], ["Mn", "4a", 0, 0, 0], ["Fe", "4c", 0.0534, 0.25, 0.9404], ["O", "4c", 0.4121, 0.25, 0.8854], ["O", "8d", 0.0288, 0.6425, 0.9319], ["O", "8d", 0.226, 0.5142, 0.2749]], "relaxed_in": "r²SCAN+U (U = 1.7 eV on Mn and 2.5 eV on Fe)", "starting_structure": "a calculated one from the Materials Project"}, "ground_state": {"method": "r²SCAN+U", "program": "dft", "energy_above_hull_meV_per_atom": 6, "magnetic_order": "antiferromagnetic"}, "notes_on_the_results": {"notes": ["By Löwdin's projections, Mn's d orbitals hold 5.06 electrons, and dxy + dx²−y² − (dxz + dyz)/2 − dz² is −0.42, with z along the axis of Vzz. These counts move charge from anions to cations, so they compare only between sites with like neighbours, and to about 0.03 electron. A positive imbalance makes Vzz more positive, but uneven p orbitals, which aren't counted, often outweigh it.", "The remaining notes are on the crystal's structure and ground state.", "The electrons with a U may settle in several states, and this is the lowest that a search found in this cell."]}, "run_times": {"this_property": ["r²SCAN+U single point with electric field gradients (36 atoms, 100 k-points, spin-polarised): 44 s on 16 vCPUs (AMD EPYC).", "r²SCAN+U single point (36 atoms, 100 k-points, spin-polarised): 72 s on 16 vCPUs (AMD EPYC).", "Together these used 31 vCPU-minutes."]}}